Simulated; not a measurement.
{"formula": "SrCa3Pd", "space_group": "Pm-3m", "property": "magnetic ground state among collinear orders", "method": {"name": "r²SCAN", "program": "dft", "known_error": "On metals with no moment on V to Ni or in an f shell in our tests, it told rightly whether a magnet has a net moment or is an antiferromagnet in 4 of 7, gave moments to 7 of 18 that have no magnetic order, and made weak magnets' moments several times too large. Its competing phases and elements may have used any of our builds. Put on one zero, their energies agreed within 0.13 meV per atom in nine of ten, but about one magnetic run in fifty ended in another state."}, "notes": ["The moments are spins alone, and a site's is that within a sphere whose radius is about 0.4 of its atom's shortest bond."], "caution": "Some of these results are doubtful; see the notes after them.", "structure": {"cell": {"a": 5.754}, "sites": [["Sr", "1a", 0, 0, 0], ["Ca", "3c", 0, 0.5, 0.5], ["Pd", "1b", 0.5, 0.5, 0.5]], "relaxed_in": "r²SCAN", "starting_structure": "a calculated one from the Alexandria database"}, "values": {"magnetic_order": "ferromagnetic", "kind_of_order_is_decided_in_this_method": true, "net_moment_μB_per_formula_unit": 0.35, "magnetisation_T": 0.022, "site_moments_μB": {"Sr": 0.09, "Pd": 0.05}, "spin_polarisation_at_fermi_level_percent": -36, "list_of_orders": [{"order": "parallel spins", "energy_meV_per_magnetic_atom": 0}, {"order": "no moments", "energy_meV_per_magnetic_atom": 20}]}, "ground_state": {"method": "r²SCAN", "program": "dft", "energy_above_hull_meV_per_atom": 30}, "notes_on_the_results": {"notes": ["By their coarse meshes of k-points, the list's energies can be several meV off.", "The polarisation is averaged over about 0.1 eV, and is negative since it favours the minority spin.", "DFT often gives a metal weak moments that the real one lacks, so this one's may not be real.", "This is the lowest state found from four collinear starts. The list's distances and energies, per Pd, are from rougher runs with fewer k-points, on the structure relaxed from parallel spins. With the two compared states relaxed and with the full k-points, the best other state lies 13.1 meV per Pd higher. Most of the moment lies outside the spheres of the atoms that count as magnetic, so these energies aren't couplings between those atoms' spins."]}}